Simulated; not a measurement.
{"material": "amorphous Si₄₆H₂₇C₁₄N₁₃ at 2.032 g/cm³", "nominal_atomic_percent": {"C": 14.0, "H": 27.0, "N": 13.0, "Si": 46.0}, "how_its_cells_were_made": "Learned potentials (NEPs) cooled 6 melts of about 123 atoms (starting temperature 3200 to 3600 K) at 7 to 7.9 K/ps, at the stated density. Of several coolings of each, the amorphous one of lowest energy was annealed by the learned potential PET-MAD. The amorphous ones were 2 from NEP89 and 4 from the NEP fitted to PBEsol. VASP, in r²SCAN+rVV10 without spin, then relaxed each glass's atoms at 0 K. Springs hindered gas molecules from forming while it was hot. The density is an input. So fast a quench leaves far more dangling bonds than a real film has, and the composition may really crystallise or unmix.", "remarks": ["Some of these results are doubtful; see the notes after them."], "cells": 6, "density": {"method": "It's an input.", "g_per_cm3": 2.03}, "pressure": {"method": "The static pressure at that density, in r²SCAN+rVV10 by our DFT code.", "known_error": "It was within 1.5 GPa of VASP's in 19 films. It depends on the quench, and isn't a prediction of a deposited film's stress.", "gpa": -1.2}, "thermal_conductivity": {"method": "Calculated by the harmonic theory of Allen and Feldman, in r²SCAN+rVV10 without spin, by our plane-wave PAW DFT code. That relaxed each cell's atoms again at its volume, to 0.003 eV/Å, and found its force constants by perturbation theory, at 500 eV and the k-point (¼, ¼, ¼). They were interpolated to 4×4×4 wavevectors, with the long-ranged forces of the Born charges. Those forces are left out in cells 1, 3 and 6, where the filled and empty levels at that k-point, which may be a defect's, lie within 0.5 eV, and the levels there are smeared by 0.05 eV. A mode's diffusivity sums its couplings to the others by the heat flux, and we gave that sum's delta function a Gaussian's standard deviation of 1.3 to 1.5 meV, which is four spacings of the lower half of the modes. The modes have Bose–Einstein statistics, and the structure is frozen at every temperature. Anharmonicity, the long free paths of sound waves, any electrons' heat and a film's interfaces are left out.", "known_error": "It failed its check, and can read far too low. For 17 films of silicon nitride, silicon and carbon at room temperature, it gave a median 0.7 of the measured value, and 0.4 to 1.0 for eight in ten. It told them apart no better than one constant does. Hydrogenated silicon came out at a third of the measured value, and a bulk diamond-like carbon at under a tenth. Three carbon films read 0.8 to 1.5 at room temperature, and 0.4 to 0.9 at 100 K.", "numerical_tests": "In tests on ten networks' cells, more k-points moved the value at 300 K by 1% or less, and the Born charges' forces by up to 3%. Twice the atoms raised silicon's by 11%. VASP's force constants, with our own sum, agreed within about 1% in one cell.", "cautions": ["Some of these results are doubtful; see the notes after them."], "at_300_k_w_per_m_k": 0.577, "its_standard_error_over_the_cells": 0.01, "by_cell_at_300_k_w_per_m_k": {"1": 0.566, "2": 0.579, "3": 0.546, "4": 0.563, "5": 0.581, "6": 0.63}, "thermal_diffusivity_at_300_k_mm2_per_s": 0.342, "by_temperature_w_per_m_k": {"100 K": 0.29, "150 K": 0.407, "200 K": 0.485, "250 K": 0.539, "300 K": 0.577, "400 K": 0.626, "500 K": 0.654, "600 K": 0.671}, "notes_on_the_results": {"cautions": ["In cells 2 and 6, halving or doubling the Gaussian changes the value at 100 K by 11 to 12%."]}}, "minimum_thermal_conductivity": {"method": "Cahill and Pohl's formula, for comparison, with the speeds of sound from Voigt's averages of VASP's r²SCAN+rVV10 elastic constants. For those a learned potential proposed how the ions follow a strain.", "known_error": "For 17 films, the value at 300 K was a median 0.75 of the measured one, and 0.55 to 1.5 for eight in ten. It told them apart no better than one constant does.", "longitudinal_and_transverse_speeds_km_per_s": [6.99, 4.22], "at_300_k_w_per_m_k": 1.2, "at_high_temperature_w_per_m_k": 1.5}, "thermodynamics": {"method": "Our harmonic sums over the same r²SCAN+rVV10 modes of our DFT code, at constant volume.", "known_error": "They weren't checked against measurements. They leave out anharmonicity, expansion, the glass transition and the configurational entropy.", "heat_capacity_j_per_g_k": {"100 K": 0.257, "150 K": 0.433, "200 K": 0.589, "250 K": 0.722, "300 K": 0.832, "400 K": 0.993, "500 K": 1.1, "600 K": 1.18}, "vibrational_entropy_at_300_k_j_per_k_and_mole_of_atoms": 11.9, "zero_point_energy_mev_per_atom": 130.0}, "vibrations": {"method": "Our sums over the same harmonic r²SCAN+rVV10 modes and Allen–Feldman diffusivities of our DFT code, with the cells pooled. A participation ratio is 1 where all atoms share a mode's energy equally.", "known_error": "They weren't checked against measurements. In four cells of various glasses, VASP's wavenumbers agreed within about 5 cm⁻¹ (root mean square). So small a cell describes the lowest band poorly, and overstates a localised mode's participation ratio.", "columns": ["per cent of the modes", "their mean diffusivity in mm²/s", "per cent of the conductivity at 300 K", "their mean participation ratio at Γ", "per cent of the infrared intensity at Γ, by the Born charges of cells 2, 4 and 5"], "by_wavenumber_per_cm": {"0 to 200": [13.4, 0.651, 44.5, 0.28, 0.7], "200 to 400": [23.3, 0.381, 39.7, 0.35, 2.6], "400 to 600": [18.4, 0.166, 10.7, 0.24, 4.9], "600 to 800": [16.2, 0.088, 3.0, 0.15, 43.1], "800 to 1000": [15.4, 0.093, 2.1, 0.13, 35.3], "1000 to 1200": [1.9, 0.025, 0.0, 0.03, 3.5], "1200 to 1400": [1.1, 0.003, 0.0, 0.03, 0.2], "1400 to 1600": [1.1, 0.012, 0.0, 0.04, 0.0], "1600 to 1800": [0.2, 0.002, 0.0, 0.02, 0.5], "1800 to 2000": [0.2, 0.001, 0.0, 0.01, 0.9], "2000 to 2200": [4.0, 0.004, 0.0, 0.01, 6.4], "2200 to 2400": [2.3, 0.005, 0.0, 0.02, 1.8], "2800 to 3000": [0.5, 0.0, 0.0, 0.02, 0.0], "3000 to 3200": [1.8, 0.001, 0.0, 0.02, 0.0], "3200 to 3400": [0.1, 0.0, 0.0, 0.02, 0.0], "3400 to 3600": [0.1, 0.0, 0.0, 0.01, 0.0]}}, "dielectric_response": {"method": "Perturbation theory in r²SCAN+rVV10 by our DFT code, on a shifted 2×2×2 mesh, with the ions' part from the harmonic modes at Γ. One soft mode can dominate that part in a cell, so these are medians over cells 2, 4 and 5.", "known_error": "These weren't checked against measurements, and defect levels in a quenched cell's gap can inflate them. In 16 cells the electronic constant was a median 7% above that of a method in VASP, and the static one 11%. In cell 5, the program warned that the k-points may be too few for this response.", "electronic_dielectric_constant": 5.97, "static_dielectric_constant": 9.03, "mean_born_charges_e": {"C": -2.47, "H": -0.47, "N": -2.7, "Si": 1.79}}, "notes_on_the_results": {"remarks": ["The cells together hold free molecules, which a real film might lose: 1 CH4."]}, "run_times": ["r²SCAN+rVV10 relaxation, perturbation theory and Allen–Feldman sums in our DFT code, 3 runs (124 to 125 atoms): 1,123 to 1,786 s each on 16 vCPUs (AMD EPYC).", "r²SCAN+rVV10 relaxation, perturbation theory with a field and Allen–Feldman sums in our DFT code, 3 runs (121 to 124 atoms): 1,471 to 2,006 s each on 16 vCPUs (AMD EPYC)."]}